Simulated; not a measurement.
{"formula": "Na2PuGeTe4", "space_group": "P2/m", "property": "effective masses", "method": {"name": "r²SCAN+rVV10 without spin–orbit coupling or phonons, as the bare bands' conductivity masses, averaged over each edge's carriers at 300 K", "program": "The DFT code and BoltzTraP2 26.3.1", "known_error": "We have no test on magnets or on bands as narrow as its electrons', whose masses depend strongly on the functional, and whose real carriers often hop as small polarons."}, "notes": ["A carrier's mass is the harmonic mean over directions.", "The distance to the next band is the least at one k-point, among the states within 0.1 eV of the edge.", "The moments are held in their order, which a real crystal may have lost at 300 K. Another order, even of nearly the same energy, can halve or double a heavy mass.", "In reality an actinide's 5f bands are much changed by spin–orbit coupling and by correlation, which are left out, so the figures for any edge that is made of them are only a rough guide.", "The remaining notes are on the crystal's structure and ground state.", "A partly filled 5f shell has several states in r²SCAN, and a calculation can end in one that is up to 0.1 eV per atom above the lowest, with another gap and another ranking of the magnetic orders.", "The ground state's two gaps alone don't show whether spin–orbit coupling has inverted the bands.", "r²SCAN+rVV10 can choose the wrong magnetic order, or give one to a crystal that really has none."], "caution": "Some of these results are doubtful; see the notes after them.", "structure": {"cell": {"a": 7.611, "b": 4.401, "c": 7.698, "beta": 108.91}, "sites": [["Na", "1a", 0, 0, 0], ["Na", "1e", 0.5, 0.5, 0], ["Pu", "1f", 0, 0.5, 0.5], ["Ge", "1g", 0.5, 0, 0.5], ["Te", "2m", 0.2496, 0, 0.7307], ["Te", "2n", 0.2611, 0.5, 0.2755]], "relaxed_in": "r²SCAN+rVV10", "starting_structure": "a calculated one from the Alexandria database"}, "values": {"electron_mass_mₑ": 7.8, "electron_masses_by_direction_mₑ": {"at 4° from the normal to the ab plane": 6.2, "at 4° from a": 8.8, "along b": 9.1}, "electron_density_of_states_mass_mₑ": 7.9, "effective_density_of_conduction_states_at_300_K_per_cm3": 5.6e+20, "distance_to_the_next_conduction_band_of_its_spin_eV": 0.0, "hole_mass_mₑ": 0.59, "hole_masses_by_direction_mₑ": {"at 4° from a": 0.34, "along b": 0.73, "at 4° from the normal to the ab plane": 1.3}, "hole_density_of_states_mass_mₑ": 0.68, "effective_density_of_valence_states_at_300_K_per_cm3": 1.4e+19, "distance_to_the_next_valence_band_of_its_spin_eV": 0.13}, "ground_state": {"method": "r²SCAN+rVV10", "program": "dft", "energy_above_hull_meV_per_atom": 75, "magnetic_order": "antiferromagnetic"}, "notes_on_the_results": {"notes": ["HSE06 leaves no gap, so the real crystal may be a semimetal without these band edges.", "The magnetic cell is twice as large as the crystal's primitive cell. That folds the bands, so the next band can be the same one, brought from another wavevector.", "The remaining notes are on the crystal's structure and ground state.", "The ground state's moments on plutonium are the spins alone, without the orbital moments that spin–orbit coupling brings. The real moments on plutonium, and their order, may be quite different, or they may vanish.", "In r²SCAN+rVV10, a gap as narrow as this crystal's is often half the real one, or less."]}, "run_times": {"this_property": ["r²SCAN+rVV10 single point with band energies, 6 runs (16 atoms, 192 k-points, spin-polarised): from 5.6 min (bands at 266 k-points) to 12 min (bands at 320 k-points) on 16 vCPUs (Intel Xeon), summing to 49 min.", "BoltzTraP2, band interpolation and Boltzmann transport (16 atoms, 10 bands, 782 irreducible k-points): 24 s on 4 vCPUs (AMD EPYC).", "Together these used 13 vCPU-hours."]}}